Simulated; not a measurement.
{"formula": "SrTa2O6", "space_group": "P4/mmm", "property": "refractive index and optical absorption", "method": {"name": "r²SCAN by independent particles, moved to HSE06's gap, without excitons, local fields, phonons or spin–orbit coupling", "program": "dft", "known_error": "In our tests on 54 crystals with direct gaps over 1.2 eV, it missed the refractive index measured below the gap by 3% on average, while Abbe numbers were about a quarter too high, and absorption near the edge was often only half the measured."}, "notes": ["The onsets share the error of HSE06's gap. In our tests on 25 oxides of early transition metals to which it gave 2 to 4 eV, HSE06 missed the measured gap, mostly an edge of absorption, by 0.4 eV on average, and was usually too wide.", "The remaining notes are on the crystal's structure and ground state.", "The gap in r²SCAN is typically 20 to 30% too narrow, by our tests."], "caution": "Some of these results are doubtful; see the notes after them.", "structure": {"cell": {"a": 3.932, "c": 7.969}, "sites": [["Sr", "1a", 0, 0, 0], ["Ta", "2h", 0.5, 0.5, 0.2605], ["O", "1c", 0.5, 0.5, 0], ["O", "1d", 0.5, 0.5, 0.5], ["O", "4i", 0, 0.5, 0.2334]], "relaxed_in": "r²SCAN", "starting_structure": "a calculated one from the Open Quantum Materials Database"}, "values": {"refractive_index_at_long_wavelengths": 2.07, "electronic_permittivity": 4.28, "refractive_index_at_589_nm": 2.12, "refractive_index_at_589_nm_by_polarisation": {"across c": 2.13, "along c": 2.12}, "birefringence_at_long_wavelengths": 0.005, "birefringence_at_589_nm": 0.007, "abbe_number": 26, "onset_of_direct_absorption_at_1_per_μm_eV": 4.31, "onset_above_band_gap_eV": 0.67, "onset_of_direct_absorption_at_10_per_μm_eV": 4.93, "direct_absorption_at_589_nm_per_μm": 0, "efficiency_of_an_ideal_solar_cell_0.5_μm_thick_by_direct_absorption_percent": 0.0}, "ground_state": {"method": "r²SCAN", "program": "dft", "energy_above_hull_meV_per_atom": 27, "magnetic_order": "none"}, "notes_on_the_results": {"notes": ["Every transition is moved up by 0.99 eV, which makes the least direct gap 4.24 eV, as in HSE06. The band gap in HSE06 is 3.63 eV, and without phonons nothing is absorbed between the two.", "The transition across r²SCAN's least direct gap, at Γ, is weak: its Kane energy 2|p|²/m is 0.55 eV, as a mean over polarisations (0.82 across c and 0.00 along c). That is summed over the 2 transitions within about 0.03 eV of the lowest. The first transition at that point whose mean Kane energy is 1 eV or more lies 0.61 eV higher.", "Some polarisation reaches 1 per μm at 4.28 eV, and at 4.85 eV all of them do, a spread of 0.57 eV. By axis, it is first reached at 4.28 eV across c and 4.85 eV along c. In between, the strongest absorption falls back to 1.1 per μm, at 4.72 eV.", "Up to 11 eV, the mean ε₂, smoothed, has peaks of 5.8 at 6.3 eV, 7.1 at 7.4 eV and 4.5 at 10.3 eV.", "Spin–orbit coupling, which is left out, narrows the least direct gap by 0.12 eV, and may move the onsets by as much.", "The remaining notes are on the crystal's structure and ground state.", "The crystal lies 27 meV per atom above another structure of this formula, a measured one (COD 1534928) in space group Pnma."]}, "run_times": {"this_property": ["HSE06 single point with band energies (9 atoms, 64 k-points, bands at 2 k-points): 20 s on 16 vCPUs (Intel Xeon).", "r²SCAN single point with independent-particle optics, 2 runs (9 atoms, 128 k-points): 7 s (1 k-point for the optics, 30 empty bands) and 52 s (43 empty bands) on 4 vCPUs (AMD EPYC).", "Together these used 9.3 vCPU-minutes."]}}